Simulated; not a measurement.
{"formula": "Pd5AgBi2", "space_group": "I4/mmm", "property": "orbital make-up of the electronic states", "method": {"name": "r²SCAN, with Löwdin's projections of the states", "program": "our DFT code", "known_error": "In our tests on 61 crystals, our DFT code and VASP agreed within 0.05 eV on a centre and 1 point on a share nine times in ten, but another choice of orbitals often changes a share by 10 to 60% of itself, and typically moves a centre by 0.1 eV, or by 0.3 for an early metal's d and 0.7 for a metal's p."}, "notes": ["Our DFT code projects the states on free atoms' orbitals, made orthogonal by Löwdin's method, and our own script averages over energy, so counts and shares are approximate.", "A shell's centre is the mean energy of the middle 80% of its filled states, over all its element's atoms, and its marks are the means around their 10% and 90% points. Its count includes its share of the bonds, so a formally empty shell has one too.", "Energies are from the Fermi level, and states are counted down to −12 eV, or −17 for Bi 6s and Bi 6p. A shell may have gaps between its marks, so its centre is a mean and needn't be a level. Weight in a distant band can pull a mark far out, and the centre too.", "Densities of states are of both spins, and are converged to about 5%, except beside narrow peaks and in dips. Those at the Fermi level are averaged over about 0.1 eV, so beside a steep edge they take in its tail.", "The rest of the states lies in shells that aren't named, such as most elements' outer s, or in no orbital, as between the atoms. Most metals' empty p shells aren't projected on, so their neighbours' counts and shares take in part of that weight.", "These states are calculated without spin–orbit coupling, which would split Bi 6p."], "values": {"filled_shells": {"Pd 4d": {"electrons_per_atom": 9.4, "centre_eV": -2.51, "lower_mark_eV": -4.4, "upper_mark_eV": -1.1}, "Ag 4d": {"electrons_per_atom": 9.8, "centre_eV": -4.43, "lower_mark_eV": -5.2, "upper_mark_eV": -2.4}, "Bi 6s": {"electrons_per_atom": 1.8, "centre_eV": -10.87, "lower_mark_eV": -12.7, "upper_mark_eV": -2.1}, "Bi 6p": {"electrons_per_atom": 3.0, "centre_eV": -4.02, "lower_mark_eV": -6.0, "upper_mark_eV": -0.8}}, "states_at_the_fermi_level_per_eV_per_atom": 0.38, "mean_states_per_eV_per_atom_in_ranges_from_the_fermi_level": {"−1.5 to 0 eV": 1.05, "−0.3 to 0 eV": 0.42, "0 to 0.3 eV": 0.38, "0 to 1.5 eV": 0.34}, "shares_at_the_fermi_level_percent": {"Pd 4d": 46, "Bi 6p": 26, "Bi 6s": 5, "Ag 4d": 2, "the rest": 22}, "states_at_the_fermi_level_per_eV_per_atom_of_its_element": {"Pd 4d": 0.28, "Ag 4d": 0.048, "Bi 6s": 0.069, "Bi 6p": 0.39}}, "structure": {"cell": {"a": 4.993, "c": 11.601}, "sites": [["Pd", "2a", 0, 0, 0], ["Pd", "8g", 0, 0.5, 0.1206], ["Ag", "2b", 0, 0, 0.5], ["Bi", "4e", 0, 0, 0.2411]], "relaxed_in": "r²SCAN", "starting_structure": "a calculated one from the Alexandria database"}, "ground_state": {"method": "r²SCAN", "program": "our DFT code", "energy_above_hull_meV_per_atom": 79, "magnetic_order": "none"}, "notes_on_the_results": {"notes": ["Within 1.5 eV of the Fermi level the density of states, per eV and atom and averaged over about 0.1 eV, is highest (2.42) at −1.30 eV. Within 1.5 eV of the Fermi level it is lowest (0.30) at +1.30 eV."]}, "run_times": {"this_property": ["Our DFT code, r²SCAN single point with density of states (8 atoms, 8×8×8 k-mesh, 14×14×14 k-mesh for the density of states): 16 s on 16 vCPUs (AMD EPYC)."]}}